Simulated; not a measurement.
{"formula": "KZnF3", "space_group": "Pm-3m", "property": "the elastic constants, and the bulk, shear and Young's moduli", "method": {"name": "small strains, starting from the crystal as relaxed in rev-vdW-DF2", "program": "VASP 6.6.1", "run_in": "rev-vdW-DF2", "as_run": ["VASP strained the relaxed crystal, in rev-vdW-DF2."], "in_general": "The cell is strained slightly along each independent direction, its atoms are relaxed, and the elastic constants are read from the stresses, in the ground state's own method and magnetic order. The moduli are Hill's means for a dense polycrystal at 0 K. They say how a perfect crystal gives at first, and nothing of when it yields or breaks. Our DFT code, VASP or ABINIT gives the forces and stresses, and our own scripts fit the constants to them. Outside our DFT code they also relax the atoms, and they correct VASP's stress for its cutoff."}, "notes": ["VASP strained the relaxed crystal, in rev-vdW-DF2."], "values": {"bulk_modulus_in_GPa": 77, "shear_modulus_in_GPa": 36, "Young's_modulus_in_GPa": 94}, "structure": {"cell": {"a": 4.081}, "sites": [["K", "1a", 0, 0, 0], ["Zn", "1b", 0.5, 0.5, 0.5], ["F", "3c", 0, 0.5, 0.5]], "relaxed_in": "rev-vdW-DF2", "starting_structure": "a measured one from the Crystallography Open Database"}, "notes_on_the_results": {"notes": ["Elastic constants in GPa (atoms relaxed under strains of about 1%): C₁₁ = 131, C₁₂ = 49.6, C₄₄ = 33.7.", "A polycrystal, by Hill's mean: bulk modulus 76.8 GPa, shear modulus 36.4 GPa, Young's modulus 94.3 GPa, Poisson's ratio 0.30."]}, "run_times": {"this_calculation": ["The learned potential PET-OMat, finite-difference Hessian to precondition DFT's relaxation, 2 runs (5 atoms): 1 s each on 4 vCPUs (AMD EPYC).", "VASP, rev-vdW-DF2 relaxation in a fixed cell for the elastic constants, 2 runs (5 atoms, 256 k-points, 1 step): 24 to 29 s each on 16 vCPUs (AMD EPYC).", "Together these used 14 vCPU-minutes."]}}